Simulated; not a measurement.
{"formula": "Li4RaN2", "space_group": "I4_1/amd", "property": "relaxed structure and formation energy", "method": {"name": "r²SCAN", "program": "dft", "known_error": "On compounds other than oxides and halides in our tests, it missed measured formation enthalpies by 0.06 eV per atom and volumes by 1.6% on average."}, "notes": ["A learned potential took the relaxation's first steps, and DFT finished it. No distortion of lower symmetry was looked for, except any that an order of spins or orbitals brings, so the crystal may be unstable against one.", "The values with spin–orbit coupling rest on a further run, with no atom moved. All the others leave it out.", "The hull is built from a list of measured and predicted phases of these elements, in the same method. Most of those were relaxed by a learned potential and then loosely by DFT, which in a few left the potential's cell as it was.", "A label such as Li1 counts that element's sites, in the structure's order.", "The formation energy is relative to bcc Li, bcc Ra and N₂ molecules.", "Our list of phases has no other structure of this formula, so none was compared.", "Nearly all the compounds of Ra from which the hull is built are copies of like elements' compounds, so a missing competing phase is likelier than usual.", "Radium has no stable isotope, so this crystal is radioactive."], "caution": "Some of these results are doubtful; see the notes after them.", "structure": {"origin_choice": 2, "cell": {"a": 3.871, "c": 28.866}, "sites": [["Li", "8e", 0, 0.25, 0.2971], ["Li", "8e", 0, 0.25, 0.7705], ["Ra", "4a", 0, 0.75, 0.125], ["N", "8e", 0, 0.25, 0.052]], "relaxed_in": "r²SCAN", "before_relaxation": {"source": "a guess, made by putting other elements into another crystal's structure, with its cell estimated from like compounds, by learned potentials and a fit to DFT's volumes", "space_group": "I4_1/amd", "origin_choice": 2, "cell": {"a": 3.897, "c": 28.647}, "sites": [["Li", "8e", 0, 0.25, 0.2979], ["Li", "8e", 0, 0.25, 0.7701], ["Ra", "4a", 0, 0.75, 0.125], ["N", "8e", 0, 0.25, 0.0526]]}}, "values": {"formation_energy_eV_per_atom": -0.421, "energy_above_hull_meV_per_atom": 16, "cohesive_energy_eV_per_atom": 2.9, "band_gap_eV": 0.55, "gap_is_direct": false, "least_direct_gap_eV": 0.97, "density_g_per_cm3": 4.33, "volume_Å3_per_atom": 15.45, "magnetic_order": "none", "formation_energy_with_spin_orbit_eV_per_atom": -0.425, "band_gap_with_spin_orbit_eV": 0.56, "least_direct_gap_with_spin_orbit_eV": 0.95, "dimensions_of_bonding": 3, "is_polar": false, "nearest_neighbours_Å": {"Li–N": 1.94, "Ra–N": 2.86}, "neighbours": {"Li1": "2 N at 1.94 Å (172° apart)", "Li2": "3 N (1 at 2.09 and 2 at 2.14 Å) [LiN₃ trigonal plane]", "Ra": "4 N at 2.86 Å [RaN₄, with angles of 85 and 123°]", "N": "5 Li (2 at 1.94, 1 at 2.09 and 2 at 2.14 Å) and 2 Ra at 2.86 Å [NLi₅Ra₂ pentagonal bipyramid]"}, "shortest_distances_of_other_pairs_Å": {"Li–Li": 2.27, "Li–Ra": 3.02, "Ra–Ra": 3.87}, "lowest_mixture_of_other_formulas": [{"formula": "Li3N", "space_group": "P6/mmm", "share_of_atoms": 0.762, "formation_energy_eV_per_atom": -0.446, "structure_is_from": "the Materials Project"}, {"formula": "Ra2N", "space_group": "R-3m", "share_of_atoms": 0.191, "formation_energy_eV_per_atom": -0.375, "structure_is_by_analogy": true}, {"formula": "RaN2", "space_group": "C2/c", "share_of_atoms": 0.048, "formation_energy_eV_per_atom": -0.538, "structure_is_by_analogy": true}], "energy_above_that_mixture_meV_per_atom": 16}, "notes_on_the_results": {"notes": ["With a gap as narrow as this crystal's, r²SCAN can put the wrong valley lowest, as it does in Ge.", "Through its 2 N, Li1 shares corners with 8 Li (Li–N–Li 86 to 172°) and 4 Ra. Through its 3 N, Li2 shares edges with 2 Li and 1 Ra, and corners with 8 Li (Li–N–Li 86 to 130°) and 4 Ra. Through its 4 N, Ra shares edges with 2 Li, and corners with 16 Li and 4 Ra (Ra–N–Ra 85°).", "The relaxed crystal is itself among the listed phases, one built by analogy with a form of Li₄SrN₂.", "No moments survive from a start with parallel spins.", "The band gap is indirect, from a point near k = (0.39, 0.39, 0) to Γ. The least direct gap lies at Γ. Here k is in the reciprocal axes of the conventional cell.", "At its size, the gap in r²SCAN is typically 20 to 40% too narrow, by our tests, and can be under half the real one."]}, "run_times": {"relaxation_and_ground_state": ["The learned potential PET-MAD, first guess at the structure, which DFT may not use (14 atoms): 9 s on 4 vCPUs (AMD EPYC).", "r²SCAN single point, 3 runs (14 atoms): from 14 s (81 k-points) to 51 s (49 k-points, spin-polarised) on 4 vCPUs (Intel Xeon), summing to 81 s.", "r²SCAN relaxation (14 atoms, 81 k-points, 7 steps): 63 s on 4 vCPUs (Intel Xeon).", "r²SCAN single point with band energies (14 atoms, 128 k-points, bands at 77 k-points): 9 s on 16 vCPUs (Intel Xeon).", "r²SCAN single point with band energies (14 atoms, 128 k-points, bands at 11 k-points): 17 s on 4 vCPUs (Intel Xeon).", "r²SCAN+SOC single point with band energies (14 atoms, 81 k-points, bands at 9 k-points): 22 s on 16 vCPUs (Intel Xeon).", "Together these used 20 vCPU-minutes."]}}